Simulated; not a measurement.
{"formula": "NaLiUF6", "space_group": "P4_2nm", "property": "Bader charges", "method": {"name": "r²SCAN+U (U = 1 eV on uranium), with Bader's analysis of the density", "program": "our DFT code", "known_error": "In our tests on over 100 crystals, our DFT code's and VASP's mean charges of an element differed by 0.01 e in the median, and by about 0.3 e at most, in perchlorates, where our DFT code's match a calculation with all the electrons."}, "notes": ["A Bader charge is not an oxidation state: in a salt it's usually smaller, and in an alloy it also counts how the atoms share the space.", "Our own script averages the atoms' charges, and gives any maximum of the density on a bond between two like atoms of a non-metal or metalloid to those atoms.", "The values leave out spin–orbit coupling.", "The remaining notes are on the crystal's structure and ground state.", "The ground state's moments on uranium are the spins alone, without the orbital moments that spin–orbit coupling brings. The real moments on uranium, and their order, may be quite different, or they may vanish.", "An order of f orbitals can distort a crystal far more here than it really does.", "In our tests on UO₂, CeO₂ and CeF₃, the gap in r²SCAN+U was about 1 to 3 eV too narrow (against the measured gaps in Chen and Kaltsoyannis, J. Phys. Chem. C 126, 11426, 2022; Lukens et al., Chemical Science, 2023; and Itoh et al., Journal of Luminescence, 2009).", "With spin–orbit coupling a gap in r²SCAN+U is usually too narrow, so it needn't be nearer the real one than the gap without.", "r²SCAN+U can choose the wrong magnetic order, or give one to a crystal that really has none."], "caution": "The crystal's structure or ground state is in some doubt; see the notes after the results.", "structure": {"cell": {"a": 5.037, "c": 10.066}, "sites": [["Na", "2a", 0, 0, 0], ["Li", "2a", 0, 0, 0.3268], ["U", "2a", 0, 0, 0.6645], ["F", "4c", 0.1878, 0.1878, 0.4922], ["F", "4c", 0.1923, 0.1923, 0.1763], ["F", "4c", 0.2083, 0.2083, 0.8243]], "relaxed_in": "r²SCAN+U (U = 1 eV on uranium)", "starting_structure": "a calculated one from the Alexandria database"}, "values": {"mean_charges_e": {"Na": 0.9, "Li": 0.93, "U": 2.85, "F": -0.78}, "mean_basin_volumes_Å3": {"Na": 7.8, "Li": 3.2, "U": 17.5, "F": 16.5}}, "ground_state": {"method": "r²SCAN+U", "program": "our DFT code", "energy_above_hull_meV_per_atom": 78, "magnetic_order": "ferromagnetic", "kind_of_order_is_decided_in_this_method": false}, "notes_on_the_results": {"notes": ["The remaining notes are on the crystal's structure and ground state.", "The magnetic order is undecided, since the lowest states are too close to rank with confidence.", "An order of the f orbitals strains the crystal by up to 1.1% and shifts atoms by up to 0.05 Å, which is averaged out in the structure that is given."]}, "run_times": {"this_property": ["Our DFT code, r²SCAN+U single point with Bader charges (18 atoms, 144 k-points, spin-polarised): 79 s on 16 vCPUs (Intel Xeon)."]}}